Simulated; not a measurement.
{"formula": "Mg2Si", "space_group": "Fm-3m", "property": "point defect", "of": {"defect": "Al on Si's site"}, "method": {"name": "HSE06 supercell at one k-point, with the atoms relaxed from where r²SCAN left them after a search in PBEsol, and corrected for its size, with r²SCAN's changes of energy in a larger supercell of 108 atoms", "program": "VASP 6.6.1, with our DFT code for the band gap and the permittivities, our DFT code for the step to the valence-band top, and pydefect 0.10.1 for the correction", "known_error": "Only two deep acceptors' levels were checked, which were 0.06 and 0.13 eV deeper than measured; those tests had no larger supercell and no relaxation in the hybrid. Any check of this hybrid's levels against measurement, here or in the notes, used r²SCAN's step from the supercell's highest filled level to the valence-band top. None was repeated with the hybrid's own step, which is used here. That step is calculated in our DFT code, and is taken to be the same in VASP."}, "notes": ["Only the nearest neighbours are listed, so longer bonds may be left out."], "caution": "Some of these results are doubtful; see the notes after them.", "values": {"host_band_gap_eV": 0.56, "stable_charges": [0, -1], "transition_levels": [{"charges": "0/-1", "above_valence_band_eV": null, "below_conduction_band_eV": null}]}, "structure": {"cell": {"a": 6.338}, "sites": [["Mg", "8c", 0.25, 0.25, 0.25], ["Si", "4a", 0, 0, 0]], "relaxed_in": "r²SCAN", "starting_structure": "a measured one from the Crystallography Open Database"}, "ground_state": {"method": "r²SCAN", "program": "our DFT code", "energy_above_hull_meV_per_atom": 0, "magnetic_order": "none"}, "notes_on_the_results": {"notes": ["Charges from +3 to −1 were calculated, in a supercell of 48 atoms whose images lie 11.0 Å apart. There, at one mean-value k-point, away from Γ, VASP relaxed 14 defect structures with PBEsol, and then, with r²SCAN, the best at each charge that the defect held. A relaxation stops, often at its first step in the second functional, once it is predicted to gain under 4 meV more in the first or 8 meV in the second, and that gain is counted. One that runs out of steps may have up to 50 meV left. The size correction (after Kumagai and Oba) uses a static permittivity of 19.7.", "VASP then relaxed the perfect cell and five of the defect's structures in HSE06, on the same lattice. The perfect cell's atoms hardly moved. The valence-band top is the perfect cell's highest level, moved by HSE06's own step from its k-point to the true top, and the gap of 0.6 eV is HSE06's by our DFT code. The step from the perfect cell's highest filled level to the valence-band top is 0.50 eV, by two HSE06 runs in our DFT code on r²SCAN's structures: the perfect supercell at its one k-point, and the crystal's own cell on a k-mesh. Having only one k-point shifts that level, usually downwards through the exact exchange, and counting the step from it cancels that error.", "A carrier is widely spread in the hybrid. In so small a cell its exchange with itself and the size correction then make its level too deep, so that isn't settled. In our tests such acceptors came out 0.15 to 0.35 eV deeper than measured.", "With r²SCAN, VASP also relaxed the states that are stable or nearly so in a larger supercell, of 108 atoms whose images lie 14.2 Å apart, and corrected them likewise. That changed their energies by −0.20 eV at +1, −0.14 eV at 0 and +0.02 eV at −1. HSE06 wasn't run in that cell, and its energies at those charges are given the same changes.", "As the Fermi level rises through the gap, the defect's charge goes from 0 to −1. (0/−1) isn't settled, and came out 0.21 eV above the valence-band top and 0.35 eV below the conduction-band bottom. No positive state was found to be stable in the gap (though the crossing (+1/0) lies only 0.03 eV inside the valence band).", "Counting from the valence-band top, the study from r²SCAN's energies, in the same gap, has (0/−1) at 0.11 eV.", "At a charge of −1, it has 8 Mg at 2.76 Å, where Si had 8 Mg at 2.74 Å. At a charge of 0, with one unpaired electron and 60% of the atoms' spin on one Al and three Si, it has 8 Mg at 2.78 Å, where Si had 8 Mg at 2.74 Å.", "The defect's own relaxation in HSE06 gained 0.02 eV at +3, 0.01 eV at +2, 0.00 eV at +1, 0.00 eV at 0 and 0.00 eV at −1. At a charge of 0 a carrier has a wide orbital, which in so small a cell gains up to 0.13 eV too much by exchange with itself, so it may be bound that much less.", "The following capture's numbers are only for information, and aren't settled, since its level isn't. At a charge of 0 the defect can capture an electron from the conduction-band bottom, which frees 0.35 eV. The atoms then move, by 0.7 amu^½ Å in mass-weighted distance, and give 0.09 eV to phonons, so the emission peaks at 0.26 eV. Of that relaxation, 0.04 eV is the correction for the cell's size, mostly for the ions' polarisation beyond it. The motion and its forces are only those within the cell. They relax too little within the cell for the phonons' energy to be told from noise, but by a classical estimate the band is 0.16 eV wide at half its height at 300 K. As it came, that energy is 36 meV, for a Huang–Rhys factor of 2.6, which is only for information. The two states' parabolas cross 0.18 eV up, which is the classical barrier to capture without light. Any error in HSE06's gap passes into these energies.", "Not every starting structure settled in the search for a distortion that traps a hole at a charge of −1, so a lower state at a charge of 0 may have been missed.", "The remaining notes are on the crystal's structure and ground state.", "In r²SCAN, a gap as narrow as this crystal's is often half the real one, or less."]}, "run_times": {"this_property": ["Our DFT code, r²SCAN single point (3 atoms, 5×5×5 k-mesh): 4 s on 4 vCPUs (AMD EPYC).", "Our DFT code, HSE06 single point with band energies (3 atoms, 6×6×6 k-mesh, bands at 1 k-point): 7 s on 16 vCPUs (AMD EPYC).", "Our DFT code, r²SCAN single point with band energies (3 atoms, 7×7×7 k-mesh, bands at 4 k-points): 4 s on 4 vCPUs (AMD EPYC).", "Our DFT code, r²SCAN DFPT Γ-point phonons, permittivity and Born charges with their ground state (3 atoms, 6×6×6 k-mesh, 9×9×9 k-mesh for the density and further k-points of its own for the field's response): 16 s on 4 vCPUs (AMD EPYC).", "pydefect, finite-size charge corrections, 24 runs: 2 to 3 s each on 4 vCPUs, summing to 59 s.", "Our DFT code, HSE06 single point of the perfect supercell for the step to the valence-band top (48 atoms, 1 k-point): 83 s on 16 vCPUs (Intel Xeon).", "Our DFT code, HSE06 single point with band edges for the step to the valence-band top (3 atoms, 392 k-points): 61 s on 16 vCPUs (Intel Xeon).", "Its runs, timed or not, include those on the perfect crystal, and the semilocal search for the defect's structures."]}}